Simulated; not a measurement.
{"formula": "BiIr2O6", "space_group": "P-31m", "property": "altermagnetism and spin splitting", "method": {"name": "r²SCAN", "program": "dft", "known_error": "Its classing of a given order agreed with a second analysis for all 137 antiferromagnets in our tests, so it is as sure as the calculated order and structure."}, "notes": ["The values leave out spin–orbit coupling.", "The remaining notes are on the crystal's structure and ground state.", "With spin–orbit coupling a gap in r²SCAN is usually too narrow, so it needn't be nearer the real one than the gap without.", "The magnetic orders were compared without spin–orbit coupling, which is strong on Ir, and can change which is lowest.", "r²SCAN can choose the wrong magnetic order, or give one to a crystal that really has none."], "caution": "The crystal's structure or ground state is in some doubt; see the notes after the results.", "values": {"is_altermagnet": false, "largest_spin_moment_within_a_sphere_μB": 0.55}, "structure": {"cell": {"a": 5.269, "c": 4.805}, "sites": [["Bi", "1a", 0, 0, 0], ["Ir", "2d", "1/3", "2/3", 0.5], ["O", "6k", 0.3668, 0, 0.2805]], "relaxed_in": "r²SCAN", "starting_structure": "a calculated one from the Alexandria database"}, "ground_state": {"method": "r²SCAN", "program": "dft", "energy_above_hull_meV_per_atom": 66, "magnetic_order": "antiferromagnetic"}, "notes_on_the_results": {"notes": ["In the calculated order, spins are parallel out to 3.04 Å, and opposed in all of the Ir–Ir pairs at 4.80 Å and in none at 5.27 Å. The real crystal's pattern can be another.", "It isn't an altermagnet, since a translation takes one spin's atoms to the other's, which makes the two spins' bands the same at every k-point. None of the orders that were searched is one.", "The remaining notes are on the crystal's structure and ground state.", "Without a U, the gap in r²SCAN of a compound with moments on an open d shell can be several times too narrow."]}}